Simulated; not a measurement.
{"formula": "Na6SrI8", "space_group": "Fm-3m", "property": "effective masses", "method": {"name": "r²SCAN+rVV10 without spin–orbit coupling or phonons, as the bare bands' conductivity masses, averaged over each edge's carriers at 300 K", "program": "The DFT code and BoltzTraP2 26.3.1", "known_error": "In our tests against HSE06 with spin–orbit coupling, r²SCAN's mean masses were 8% off for the electrons of 12 semiconductors and 13% off for the holes of nine, which were mostly too light."}, "notes": ["The distance to the next band is the least at one k-point, among the states within 0.1 eV of the edge.", "Spin–orbit coupling on its heavy atoms can change the masses markedly.", "Spin–orbit coupling splits a degenerate valence top, and in our tests on nine cubic crystals made the holes' density-of-states mass 1.8 times lighter.", "The remaining notes are on the crystal's structure and ground state.", "The gap of a halide in r²SCAN+rVV10 is typically 25 to 35% too narrow, by our tests.", "With spin–orbit coupling a gap in r²SCAN+rVV10 is usually too narrow, so it needn't be nearer the real one than the gap without."], "values": {"electron_mass_mₑ": 0.29, "electron_density_of_states_mass_mₑ": 0.29, "effective_density_of_conduction_states_at_300_K_per_cm3": 3.9e+18, "conduction_bottom_at": "Γ", "distance_to_the_next_conduction_band_eV": 0.54, "hole_mass_mₑ": 1.8, "hole_density_of_states_mass_mₑ": 4.4, "effective_density_of_valence_states_at_300_K_per_cm3": 2.3e+20, "valence_top_at": "Γ", "distance_to_the_next_valence_band_eV": 0.0}, "structure": {"cell": {"a": 12.84}, "sites": [["Na", "24d", 0, 0.25, 0.25], ["Sr", "4a", 0, 0, 0], ["I", "8c", 0.25, 0.25, 0.25], ["I", "24e", 0.2536, 0, 0]], "relaxed_in": "r²SCAN+rVV10", "starting_structure": "a calculated one from the Alexandria database"}, "ground_state": {"method": "r²SCAN+rVV10", "program": "dft", "energy_above_hull_meV_per_atom": 7, "magnetic_order": "none"}, "notes_on_the_results": {"notes": ["Three bands meet at the valence top, to within 5 meV."]}, "run_times": {"this_property": ["r²SCAN+rVV10 single point with band energies (15 atoms, 16 k-points, bands at 10 k-points): 26 s on 4 vCPUs (Intel Xeon).", "r²SCAN+rVV10 single point with band energies, 5 runs (15 atoms, 16 k-points): from 10 s (bands at 18 k-points) to 52 s (bands at 320 k-points) on 16 vCPUs (Intel Xeon), summing to 2.7 min.", "BoltzTraP2, band interpolation and Boltzmann transport (15 atoms, 10 bands, 161 irreducible k-points): 6 s on 4 vCPUs (AMD EPYC).", "Together these used 45 vCPU-minutes."]}}